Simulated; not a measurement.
{"formula": "MgNbCo2", "space_group": "P4/mmm", "property": "plasma frequency and Fermi velocity", "method": {"name": "r²SCAN", "program": "The DFT code and BoltzTraP2 26.3.1", "known_error": "In our tests on 28 metals, its plasma frequencies missed the measured ones by 13% in the median and were mostly too high, most of all in the magnets Fe and FeSn, at 1.7 and 2.6 times the measured."}, "notes": ["BoltzTraP2 interpolated the bands from 408 irreducible k-points. The sums over the Fermi surface are at 300 K, without spin–orbit coupling. The plasma frequency is Drude's, unscreened. All electrons are taken to have one mean free path λ, which isn't calculated. Correlations that make electrons heavier are left out.", "These are the figures of the magnetic order that is given, and can change much with that order.", "The remaining notes are on the crystal's structure and ground state.", "r²SCAN puts the magnetic metals Cr, Fe and Co too low in energy beside many of their compounds, so one that has been made can seem unstable, most of all where that element is among its competing phases.", "r²SCAN can give a metal moments that are too large, or that the real one lacks, and can choose the wrong order."], "structure": {"cell": {"a": 3.063, "c": 6.264}, "sites": [["Mg", "1a", 0, 0, 0], ["Nb", "1b", 0, 0, 0.5], ["Co", "2h", 0.5, 0.5, 0.2787]], "relaxed_in": "r²SCAN", "starting_structure": "a calculated one from the Alexandria database"}, "values": {"plasma_frequency_eV": 3.3, "rms_fermi_velocity_1e5_m_per_s": 3.79, "resistivity_times_mean_free_path_1e-16_ohm_m2": 18.2, "lowest_plasma_frequency_eV": 1.94, "highest_plasma_frequency_eV": 3.8, "resistivity_times_mean_free_path_along_best_axis_1e-16_ohm_m2": 13.7, "resistivity_times_mean_free_path_along_worst_axis_1e-16_ohm_m2": 52.0}, "ground_state": {"method": "r²SCAN", "program": "dft", "energy_above_hull_meV_per_atom": 32, "magnetic_order": "antiferromagnetic"}, "notes_on_the_results": {"notes": ["The plasma frequency is 3.80 eV in the ab plane and 1.94 along c, with a root mean square of 3.30. On their own k-mesh, these sums have 0.43 states per eV and atom at the Fermi level.", "The resistivity times λ is 13.7 × 10⁻¹⁶ Ω m² in the ab plane and 52.0 along c, with a harmonic mean of 18.2.", "The remaining notes are on the crystal's structure and ground state.", "Another structure of this formula, one built by analogy with a form of NbCo₂Zn, in space group Fm-3m, lies 20 meV per atom below the crystal."]}, "run_times": {"this_property": ["r²SCAN single point with band energies, 5 runs (8 atoms, 768 k-points, spin-polarised): from 14 s (bands at 180 k-points) to 26 s (bands at 408 k-points) on 16 vCPUs, summing to 99 s.", "BoltzTraP2, band interpolation and Boltzmann transport, 3 runs (8 atoms, 10 bands): from 5 s (180 irreducible k-points) to 10 s (408 irreducible k-points) on 4 vCPUs (AMD EPYC), summing to 21 s.", "Together these used 28 vCPU-minutes."]}}